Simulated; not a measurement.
{"formula": "CaCO3", "space_group": "R-3c", "property": "electronic permittivity and Born charges", "method": {"name": "HSE06 perturbation theory, with the ions held, on the structure from r²SCAN", "program": "dft", "known_error": "In our tests of HSE06 on 19 crystals without moments, the electronic permittivity was typically 2% from the measured one, and at worst 35% too low."}, "notes": ["The indices and the reflectance, at normal incidence, hold well below the gap and above the vibrations, and the polarisability is by Clausius and Mossotti's relation. A single permittivity is a mean over directions, and the single index and the reflectance follow from the mean electronic permittivity. The principal indices are listed lowest first, and the birefringence is their spread.", "Tensors have x along a and y in the plane of a and b, and a Born tensor is that of the atom at its site's listed position, with a row for each direction of the field.", "The structure's stability wasn't tested in HSE06.", "The remaining notes are on the crystal's structure and ground state.", "The gap in r²SCAN is typically 20 to 30% too narrow, by our tests."], "values": {"electronic_permittivity": 2.54, "refractive_index": 1.59, "principal_refractive_indices": [1.483, 1.647, 1.647], "birefringence": 0.164, "reflectance_below_the_gap": 0.052, "electronic_polarisability_Å3_per_formula_unit": 4.97, "electronic_permittivity_tensor": [[2.71, 0, 0], [0, 2.71, 0], [0, 0, 2.2]], "born_charges_e": [{"site": "Ca", "mean": 2.44, "tensor": [[2.48, 0.2, 0], [-0.2, 2.48, 0], [0, 0, 2.37]]}, {"site": "C", "mean": 2.28, "tensor": [[3.24, 0, 0], [0, 3.24, 0], [0, 0, 0.37]]}, {"site": "O", "mean": -1.58, "tensor": [[-2.58, 0, 0], [0, -1.23, -0.21], [0, -0.19, -0.91]]}]}, "measured": ["The measured electronic permittivity is 2.17, along c, by far-infrared reflectance (quoted by Janovec et al., 2025).", "The measured electronic permittivity is 2.63, in the basal plane, by far-infrared reflectance (quoted by Janovec et al., 2025).", "The measured refractive index is 1.486, for light of 589 nm polarised along c, on a single crystal (quoted by Winchell and Meek, 1947).", "The measured refractive index is 1.658, for light of 589 nm polarised in the basal plane, on a single crystal (quoted by Winchell and Meek, 1947).", "An index that is measured with visible or near-infrared light lies above its long-wavelength limit, and the more so the nearer the light is to the gap.", "Measured: electronic permittivity 2.182 (calcite, along c, extrapolated from visible refractive index, refractive index dispersion).", "Measured: refractive index 1.6 (powder, chalk).", "Measured: refractive index 1.58 (powder, average over orientations).", "Measured: size of the birefringence 0.172 (calcite, at 589 nm).", "Measured: size of the birefringence 0.172 (calcite, optically negative)."], "structure": {"cell": {"a": 5.003, "c": 16.966}, "sites": [["Ca", "6b", 0, 0, 0], ["C", "6a", 0, 0, 0.25], ["O", "18e", 0.2571, 0, 0.25]], "relaxed_in": "r²SCAN", "starting_structure": "a calculated one from the Materials Project"}, "ground_state": {"method": "r²SCAN", "program": "dft", "energy_above_hull_meV_per_atom": 0, "magnetic_order": "none"}, "notes_on_the_results": {"notes": ["The remaining notes are on the crystal's structure and ground state.", "The crystal's relaxation began in space group P2_1/c with 20 atoms in the primitive cell, and ended within 0.03 Å of the higher symmetry of space group R-3c."]}, "run_times": {"this_property": ["HSE06 single point (10 atoms, 25 k-points): 7 s on 16 vCPUs (AMD EPYC).", "HSE06 DFPT permittivity and Born charges with their ground state (10 atoms, 25 k-points, further k-points of its own for the field's response): 15 s on 16 vCPUs (AMD EPYC).", "Together these used 5.9 vCPU-minutes."]}}